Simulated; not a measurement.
{"formula": "YGa2Sb", "space_group": "P4/mmm", "property": "plasma frequency and Fermi velocity", "method": {"name": "r²SCAN", "program": "The DFT code and BoltzTraP2 26.3.1", "known_error": "In our tests on 28 metals, its plasma frequencies missed the measured ones by 13% in the median and were mostly too high, most of all in the magnets Fe and FeSn, at 1.7 and 2.6 times the measured."}, "notes": ["BoltzTraP2 interpolated the bands from 9702 irreducible k-points. The sums over the Fermi surface are at 300 K, without spin–orbit coupling. The plasma frequency is Drude's, unscreened. All electrons are taken to have one mean free path λ, which isn't calculated. Correlations that make electrons heavier are left out."], "structure": {"cell": {"a": 4.505, "c": 4.329}, "sites": [["Y", "1a", 0, 0, 0], ["Ga", "2e", 0, 0.5, 0.5], ["Sb", "1c", 0.5, 0.5, 0]], "relaxed_in": "r²SCAN", "starting_structure": "a calculated one from the Alexandria database"}, "values": {"plasma_frequency_eV": 5.49, "rms_fermi_velocity_1e5_m_per_s": 9.31, "resistivity_times_mean_free_path_1e-16_ohm_m2": 15.8, "lowest_plasma_frequency_eV": 5.42, "highest_plasma_frequency_eV": 5.63, "resistivity_times_mean_free_path_along_best_axis_1e-16_ohm_m2": 14.9, "resistivity_times_mean_free_path_along_worst_axis_1e-16_ohm_m2": 16.4}, "ground_state": {"method": "r²SCAN", "program": "dft", "energy_above_hull_meV_per_atom": 192, "magnetic_order": "none"}, "notes_on_the_results": {"notes": ["The plasma frequency is 5.42 eV in the ab plane and 5.63 along c, with a root mean square of 5.49. On their own k-mesh, these sums have 0.29 states per eV and atom at the Fermi level.", "The resistivity times λ is 16.4 × 10⁻¹⁶ Ω m² in the ab plane and 14.9 along c, with a harmonic mean of 15.8."]}, "run_times": {"this_property": ["r²SCAN single point with band energies, 8 runs (4 atoms, 490 k-points): from 9 s (bands at 528 k-points) to 16 s (bands at 320 k-points) on 4 vCPUs (AMD EPYC), summing to 90 s.", "r²SCAN single point with band energies, 5 runs (4 atoms, 490 k-points): from 9 s (bands at 1,386 k-points) to 20 s (bands at 3,600 k-points) on 16 vCPUs, summing to 71 s.", "BoltzTraP2, band interpolation and Boltzmann transport, 4 runs (4 atoms, 3 bands): from 8 s (96 irreducible k-points) to 17 s (1,386 irreducible k-points) on 4 vCPUs (Intel Xeon), summing to 43 s.", "BoltzTraP2, band interpolation and Boltzmann transport, 2 runs (4 atoms, 3 bands): 63 s (3,600 irreducible k-points) and 7.5 min (9,702 irreducible k-points) on 32 vCPUs (Intel Xeon).", "Together these used 5.0 vCPU-hours."]}}